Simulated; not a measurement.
{"series": "Exchange of hydroxide, oxide or water for H₄SiO₄, to give Sb(III) with 1 × silicate, at a net charge of q", "what_changes": "the net charge q, by protons", "about": "These values are gathered from the members' own records, and the series may have further members that aren't given here. A pair of members is compared in the methods that have both. The methods disagree on it if two put it in opposite orders, each by more than any stated margin, and it's otherwise too close to tell if one is within that margin. Signs are counted likewise. A percentage is null where the mean size is within the margin. Agreement between methods doesn't show that they're right.", "quantities": [{"quantity": "log₁₀ K of exchange, with 12 outer waters", "methods_and_checks": ["Single points in def2-TZVPD and SMD water, with any CCSD(T) in a local approximation (DLPNO) and near its basis limit, on B3LYP-D4's structures and vibrations of the lowest forms that a learned potential proposed, at 25 °C. Any CCSD(T) has ωB97M-V's outer waters. All methods share their arrangements, which scatter by about 6 kJ/mol a solute, so small differences between members may be chance. We found too few measured constants of this sort to check it. As a rough guide, this is the check of our binding constants. Against 553 binding constants that were measured, or follow from measured constants, ωB97M-V's values with 12 outer waters were 2.5 powers of ten off on average (50% of their mean size), with a mean error of +1.8."], "members": [{"member": "q = 0", "note": "[Sb(OH)₃] + H₄SiO₄ ⇌ [Sb(H₃SiO₄)(OH)₂] + H₂O.", "ωB97M-V": 1.7, "PBE0-D3(BJ)": 0.9, "r²SCAN-D4": 0.0, "CCSD(T)": 1.4}, {"member": "q = −1", "note": "[Sb(OH)₄]⁻ + H₄SiO₄ ⇌ [Sb(H₂SiO₄)(OH)₂(H₂O)]⁻ + H₂O.", "ωB97M-V": 4.1, "PBE0-D3(BJ)": 4.3, "r²SCAN-D4": 3.0, "CCSD(T)": 4.3}], "agreement": {"margin": 0.5, "all methods": {"on_each_member's_sign": {"agree": 1, "disagree": 0, "too_close_to_tell": 1}, "on_each_pair's_order": {"agree": 1, "disagree": 0}}, "PBE0-D3(BJ) against ωB97M-V": {"on_each_member's_sign": {"agree": 2, "disagree": 0}, "on_each_pair's_order": {"agree": 1, "disagree": 0}, "mean_difference": -0.3, "mean_absolute_difference_as_percent_of_the_mean_size": 17.2, "mean_absolute_difference_in_changes_between_members_as_percent_of_their_mean_size": 41.7}, "r²SCAN-D4 against ωB97M-V": {"on_each_member's_sign": {"agree": 1, "disagree": 0, "too_close_to_tell": 1}, "on_each_pair's_order": {"agree": 1, "disagree": 0}, "mean_difference": -1.4, "mean_absolute_difference_as_percent_of_the_mean_size": 48.3, "mean_absolute_difference_in_changes_between_members_as_percent_of_their_mean_size": 25.0}, "CCSD(T) against ωB97M-V": {"on_each_member's_sign": {"agree": 2, "disagree": 0}, "on_each_pair's_order": {"agree": 1, "disagree": 0}, "mean_difference": -0.05, "mean_absolute_difference_as_percent_of_the_mean_size": 8.6, "mean_absolute_difference_in_changes_between_members_as_percent_of_their_mean_size": 20.8}}}, {"quantity": "log₁₀ K of exchange, with no outer waters", "methods_and_checks": ["Single points in def2-TZVPD and SMD water, with any CCSD(T) in a local approximation (DLPNO) and near its basis limit, on B3LYP-D4's structures and vibrations of the lowest forms that a learned potential proposed, at 25 °C. Each species' form was chosen by ωB97M-V, allowing for outer waters, and so needn't be its lowest without them, or in another method. We found too few measured constants of this sort to check it. As a rough guide, this is the check of our binding constants. Against 553 binding constants that were measured, or follow from measured constants, ωB97M-V's values with no outer waters were 9.3 powers of ten off on average (185% of their mean size), with a mean error of +9.3."], "members": [{"member": "q = 0", "note": "[Sb(OH)₃] + H₄SiO₄ ⇌ [Sb(H₃SiO₄)(OH)₂] + H₂O.", "ωB97M-V": 0.4, "PBE0-D3(BJ)": 0.4, "r²SCAN-D4": 0.1, "LC-ωPBE-D3(BJ)": 0.5, "CCSD(T)": 0.1}, {"member": "q = −1", "note": "[Sb(OH)₄]⁻ + H₄SiO₄ ⇌ [Sb(H₂SiO₄)(OH)₂(H₂O)]⁻ + H₂O.", "ωB97M-V": 2.9, "PBE0-D3(BJ)": 3.4, "r²SCAN-D4": 3.0, "LC-ωPBE-D3(BJ)": 3.4, "CCSD(T)": 3.1}], "agreement": {"margin": 0.5, "all methods": {"on_each_member's_sign": {"agree": 1, "disagree": 0, "too_close_to_tell": 1}, "on_each_pair's_order": {"agree": 1, "disagree": 0}}, "PBE0-D3(BJ) against ωB97M-V": {"on_each_member's_sign": {"agree": 1, "disagree": 0, "too_close_to_tell": 1}, "on_each_pair's_order": {"agree": 1, "disagree": 0}, "mean_difference": 0.25, "mean_absolute_difference_as_percent_of_the_mean_size": 15.2, "mean_absolute_difference_in_changes_between_members_as_percent_of_their_mean_size": 20.0}, "r²SCAN-D4 against ωB97M-V": {"on_each_member's_sign": {"agree": 1, "disagree": 0, "too_close_to_tell": 1}, "on_each_pair's_order": {"agree": 1, "disagree": 0}, "mean_difference": -0.1, "mean_absolute_difference_as_percent_of_the_mean_size": 12.1, "mean_absolute_difference_in_changes_between_members_as_percent_of_their_mean_size": 16.0}, "LC-ωPBE-D3(BJ) against ωB97M-V": {"on_each_member's_sign": {"agree": 1, "disagree": 0, "too_close_to_tell": 1}, "on_each_pair's_order": {"agree": 1, "disagree": 0}, "mean_difference": 0.3, "mean_absolute_difference_as_percent_of_the_mean_size": 18.2, "mean_absolute_difference_in_changes_between_members_as_percent_of_their_mean_size": 16.0}, "CCSD(T) against ωB97M-V": {"on_each_member's_sign": {"agree": 1, "disagree": 0, "too_close_to_tell": 1}, "on_each_pair's_order": {"agree": 1, "disagree": 0}, "mean_difference": -0.05, "mean_absolute_difference_as_percent_of_the_mean_size": 15.2, "mean_absolute_difference_in_changes_between_members_as_percent_of_their_mean_size": 20.0}}}, {"quantity": "the product's shortest bond from the centre to that ligand, in Å", "methods_and_checks": ["B3LYP-D4 in C-PCM water, with no outer waters. Each species' form was chosen by ωB97M-V, allowing for outer waters, and so needn't be its lowest without them, or in another method."], "members": [{"member": "q = 0", "note": "In [Sb(H₃SiO₄)(OH)₂].", "B3LYP-D4": 2.02}, {"member": "q = −1", "note": "In [Sb(H₂SiO₄)(OH)₂(H₂O)]⁻.", "B3LYP-D4": 2.001}]}]}